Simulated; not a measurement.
{"step": "RuCl2(CO)3* → RuCl2(CO)2* + CO*", "covered_by": "Al*, 14 in the cell, or 13.8 a nm²", "face": "Ru(0001)", "about": "Part of a network of reactions for the thermal atomic layer deposition of Ru on itself. The slab was cut from the crystal at rev-vdW-DF2's lattice (a = 2.711, c = 4.276 Å), and is 6.4 Å thick, with its lowest 50% of atoms held. In rev-vdW-DF2's tests of this slab with Cl, CO and an adatom, a finer k-mesh than the energies' moved an energy of adsorption by up to 0.01 eV (0.5%), a wider cell (where the site was the same) by 0.01 eV (0.6%), and more held layers by 0.07 eV (3.3%), where the percentages are of those energies' mean size.", "method": "Plane-wave PAW DFT in our DFT code. rev-vdW-DF2 made the structures and vibrations, from starts that learned potentials proposed, and r²SCAN+rVV10, optB88-vdW and RPBE are single points on those structures. optB88-vdW is close kin to rev-vdW-DF2, so their agreement shows little. RPBE has no dispersion, so it binds large fragments too weakly, to the slab and to each other. A star marks what is adsorbed. Energies are electronic, with no zero-point energy unless they say so. PET-MAD ran with D3 dispersion. The slab is Ru64, with its lowest 32 atoms held, in a cell of 1.02 nm² by 27.5 Å, with a dipole correction. Its k-mesh is 2×2 shifted for structures and 3×3 shifted for energies, which are extrapolated from a Gaussian smearing of 0.2 eV. Each energy had a search for lower electronic states. rev-vdW-DF2's also tested for a magnet, and the other methods have spin only where it found one. In a bond or a structure the slab's atoms are marked (s) and the layer's (l), and z is from the slab's highest atom under the layer alone. Atoms count as bonded within 1.22 times the sum of their covalent radii plus 0.1 Å, and hollows of different stacking aren't told apart. Wavenumbers are with the slab held still, so by the reduced mass the stretch of a bond to one of its atoms is too low, by up to about half where that atom is much the lighter. The layer is held still too, so the stretch of a heavy atom's bond to one of its light atoms can be several times too low. The layer serves as the surface. Its atoms stay near their places in the lowest arrangement found in which all touch the slab, and none of the slab's moves by over about 1.8 Å. Each energy is taken against that layer alone. Whatever the equation names is added to the whole layer. Whether such a layer would form, or last at a process's temperature, isn't tested here. Each reactant and product is at its lowest found, in a cell of its own with the whole layer.", "the_layer_alone_in_rev-vdW-DF2": {"copies_by_their_bonds": {"Al to 3 Ru": 14}, "contacts_of_bonding_length_between_copies": {"Al–Al": 36}}, "search": "The learned potential PET-MAD began 18 scans and 40 guesses with the bonds half made, and refined the lowest. DFT tried 3 of its lowest paths, and a lower one may exist. Moves between sites are taken to be faster than the step.", "known_errors": ["Against 15 barriers of small molecules on Ru, Rh, Ir and NiAl, derived from measurements (three are those of functionals that match molecular beams, one of them RPBE), the mean absolute error was 0.41 eV (46% of the mean size) in rev-vdW-DF2, 0.50 (55%) in r²SCAN+rVV10, 0.35 (39%) in optB88-vdW and 0.16 (18%) in RPBE. On average rev-vdW-DF2 put the 7 from the gas 0.56 eV (77%) too low, the 5 splittings on the surface 0.29 eV (31%) too low and the 3 recombinations 0.28 eV (22%) too high. In rev-vdW-DF2, 29 differences between them of over 0.2 eV (0.87 on average) were 58% off, and 86% had the right sign. So rev-vdW-DF2 missed our pass mark (0.2 eV and 25%, with differences under 50% off and 85% right in sign). RPBE met it. Trends between faces are barely tested. No measured case had a halogen, a precursor or a large ligand, or was on Mo or a silicide.", "In all 26 whole reactions that were checked against tabulated enthalpies (of metal halides, carbonyls and RuO₄), all four methods put the way from the gaseous precursor to the film too far uphill, by a mean 1.6 to 1.9 eV a molecule (47% to 57% of the mean size). Their spread doesn't show this error, and how it's shared among the steps is unknown.", "That check is of clean faces. Among spectators only two values were checked, water's binding among O on Ru and CO's barrier to burning among O on Rh (with 0.44 of a layer, against the measured 0.5), and the mean absolute error was 0.18 eV (20% of the mean size) in rev-vdW-DF2, 0.33 (37%) in r²SCAN+rVV10, 0.18 (21%) in optB88-vdW and 0.27 (30%) in RPBE. These are too few for a pass.", "A lower arrangement may exist. A fragment that is no step's reactant has seldom had such a start.", "Of 161 random states and tops on covered faces, a search twice as long from another seed found one lower by over 0.1 eV for 29 (18%), by 1.12 eV at most, and only a higher one for 25. It found one for 1 of the 2 that had none.", "In 14 random cases with no spin in the narrower cells, VASP's r²SCAN+rVV10 gave the saddles' heights over their two ends within 0.008 eV of this program's on average (1.0% of their mean size), and 0.04 eV at worst."], "outcome": "On the lowest proposed path DFT couldn't converge this step's saddle, so the barrier is only an estimate, which may be too high or too low. The top is no stationary point: DFT relaxed it with its reacting coordinates held where PET-MAD's path was highest, and with springs on any other bond within the adsorbate that was about to part. ", "top_above_the_reactants_eV": {"clean": {"rev-vdW-DF2": 0.2, "r²SCAN+rVV10": 0.15, "optB88-vdW": 0.2, "RPBE": 0.19}}, "top_above_the_free_molecule_eV": {"clean": {"rev-vdW-DF2": -4.63, "r²SCAN+rVV10": -5.22, "optB88-vdW": -4.54, "RPBE": -2.5}}, "in_rev-vdW-DF2": {"apart": {"RuCl2(CO)3*": "Ru to 1 Al; C to 1 Al; O to 1 Al; Cl to 1 Al (×2)"}, "at_the_top": {"bonds_to_the_slab_Å": {"Ru1–Al(l)": [2.62, 2.63, 2.79], "C4–Al(l)": [2.08, 2.43], "Cl8–Al(l)": [2.31], "Cl9–Al(l)": [2.23]}, "own_bonds_Å": {"Ru1–C2": 1.85, "C2–O3": 1.16, "C4–O5": 1.18, "Ru1–C6": 1.94, "C6–O7": 1.15, "Ru1–Cl8": 2.62, "Ru1–Cl9": 2.57}, "bader_charge_e": "not given, as its basins were doubtful", "work_function_eV": {"the_layer_alone": 4.55, "with_it": 5.08}, "wavenumbers_cm-1": "77i 42 43 54 57 72 83 97 111 115 143 158 196 217 240 259 291 308 379 407 412 480 515 538 1762 1928 2020"}}, "doubts": ["Some of these results are doubtful; see the notes after them."], "notes_on_the_results": {"doubts": ["In rev-vdW-DF2 2 of 5 starts of RuCl2(CO)3* didn't stay as they were. The lowest of those became RuCl(CO)3* + Cl*, 0.24 eV below the given state, which may be short-lived.", "On PET-MAD 68 of 112 starts of RuCl2(CO)3* broke up, so it may split as it lands. Its state is only the lowest that stayed whole.", "In rev-vdW-DF2 1 of 5 starts of RuCl2(CO)3* on the clean face didn't stay as they were. The lowest of those became RuCl(CO)3* + Cl*, 0.22 eV below the given state, which may be short-lived.", "On PET-MAD 61 of 112 starts of RuCl2(CO)3* on the clean face broke up, so it may split as it lands. Its state is only the lowest that stayed whole.", "The top moves an atom of the slab or the layer by 1.13 Å, so it doesn't simply lie on the face as that was cut."]}, "run_times": ["a search for a fragment's layers with the learned potential PET-MAD (84 atoms): 786 s on 16 vCPUs (AMD EPYC).", "anneals by molecular dynamics, and relaxations with a learned potential, and not DFT (78 atoms): 122 s on one shared H100.", "relaxations with a learned potential, and not DFT (78 atoms): 1 s on one shared H100.", "rev-vdW-DF2 relaxation of a slab in our DFT code, 4 runs (78 atoms): 26 to 67 s each on 16 vCPUs (AMD EPYC, Intel Xeon).", "rev-vdW-DF2 single point on a slab in our DFT code, with a search for lower electronic states, 4 runs (78 to 87 atoms): 27 to 558 s each on 16 vCPUs (AMD EPYC, Intel Xeon).", "a search for a fragment's poses with the learned potential PET-MAD (87 atoms): 2,642 s on 16 vCPUs (Intel Xeon).", "a search for a step's saddles with the learned potential PET-MAD (87 atoms): 1,675 s on 16 vCPUs (Intel Xeon).", "rev-vdW-DF2 search for a saddle and its ends in our DFT code, with the learned potential PET-MAD choosing the steps (87 atoms): 2,748 s on 16 vCPUs (Intel Xeon).", "r²SCAN+rVV10 single point on a slab in our DFT code, with a search for lower electronic states, 2 runs (78 to 87 atoms): 212 to 295 s each on 16 vCPUs (AMD EPYC, Intel Xeon).", "optB88-vdW single point on a slab in our DFT code, with a search for lower electronic states, 2 runs (78 to 87 atoms): 43 to 82 s each on 16 vCPUs (AMD EPYC, Intel Xeon).", "RPBE single point on a slab in our DFT code, with a search for lower electronic states, 2 runs (78 to 87 atoms): 42 to 122 s each on 16 vCPUs (AMD EPYC, Intel Xeon).", "rev-vdW-DF2 force constants of an adsorbate by finite differences in our DFT code, 2 runs (87 atoms): 404 to 781 s each on 16 vCPUs (AMD EPYC, Intel Xeon)."]}